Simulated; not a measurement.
{"formula": "BiHfTe", "space_group": "R-3m", "property": "orbital make-up of the electronic states", "method": {"name": "r²SCAN+rVV10, with Löwdin's projections of the states", "program": "our DFT code", "known_error": "In our tests on 61 crystals, our DFT code and VASP agreed within 0.05 eV on a centre and 1 point on a share nine times in ten, but another choice of orbitals often changes a share by 10 to 60% of itself, and typically moves a centre by 0.1 eV, or by 0.3 for an early metal's d and 0.7 for a metal's p."}, "notes": ["Our DFT code projects the states on free atoms' orbitals, made orthogonal by Löwdin's method, and our own script averages over energy, so counts and shares are approximate.", "A shell's centre is the mean energy of the middle 80% of its filled states, over all its element's atoms, and its marks are the means around their 10% and 90% points. Its count includes its share of the bonds, so a formally empty shell has one too.", "Energies are from the Fermi level, and states are counted down to −17 eV. A shell may have gaps between its marks, so its centre is a mean and needn't be a level. Weight in a distant band can pull a mark far out, and the centre too.", "Densities of states are of both spins, and are converged to about 5%, except beside narrow peaks and in dips. Those at the Fermi level are averaged over about 0.1 eV, so beside a steep edge they take in its tail.", "The rest of the states lies in shells that aren't named, such as most elements' outer s, or in no orbital, as between the atoms. Most metals' empty p shells aren't projected on, so their neighbours' counts and shares take in part of that weight.", "These states are calculated without spin–orbit coupling, which would split Bi 6p, Hf 5d and Te 5p."], "structure": {"cell": {"a": 3.745, "c": 44.026}, "sites": [["Bi", "6c", 0, 0, 0.13], ["Hf", "6c", 0, 0, 0.4137], ["Te", "6c", 0, 0, 0.2943]], "relaxed_in": "r²SCAN+rVV10", "starting_structure": "a calculated one from the Alexandria database"}, "values": {"filled_shells": {"Bi 6s": {"electrons_per_atom": 1.8, "centre_eV": -10.56, "lower_mark_eV": -11.6, "upper_mark_eV": -6.4}, "Bi 6p": {"electrons_per_atom": 3.3, "centre_eV": -2.21, "lower_mark_eV": -4.6, "upper_mark_eV": -0.6}, "Hf 5d": {"electrons_per_atom": 3.0, "centre_eV": null, "lower_mark_eV": null, "upper_mark_eV": -0.5}, "Te 5s": {"electrons_per_atom": 1.8, "centre_eV": -11.26, "lower_mark_eV": -12.2, "upper_mark_eV": -7.4}, "Te 5p": {"electrons_per_atom": 4.3, "centre_eV": -2.87, "lower_mark_eV": -4.7, "upper_mark_eV": -1.2}}, "states_at_the_fermi_level_per_eV_per_atom": 0.44, "mean_states_per_eV_per_atom_in_ranges_from_the_fermi_level": {"−1.5 to 0 eV": 0.7, "−0.3 to 0 eV": 0.47, "0 to 0.3 eV": 0.38, "0 to 1.5 eV": 0.55}, "shares_at_the_fermi_level_percent": {"Hf 5d": 55, "Bi 6p": 30, "Te 5p": 9, "Bi 6s": 2, "Te 5s": 1, "the rest": 4}, "states_at_the_fermi_level_per_eV_per_atom_of_its_element": {"Bi 6s": 0.023, "Bi 6p": 0.4, "Hf 5d": 0.72, "Te 5s": 0.011, "Te 5p": 0.12}}, "ground_state": {"method": "r²SCAN+rVV10", "program": "our DFT code", "energy_above_hull_meV_per_atom": 115, "magnetic_order": "none"}, "notes_on_the_results": {"notes": ["Part of Hf 5d lies far down, among the s bands, which pull its lower mark down to −7.8 eV, and can pull its centre too, which comes out at −2.31 eV, so neither is given as a value.", "Within 1.5 eV of the Fermi level the density of states, per eV and atom and averaged over about 0.1 eV, is highest (1.21) at −1.15 eV. It stays above half of that from −2.58 to −0.78 eV, which reaches beyond those 1.5 eV. Within 1.5 eV of the Fermi level it is lowest (0.28) at +0.40 eV."]}, "run_times": {"this_property": ["Our DFT code, r²SCAN+rVV10 single point with density of states (6 atoms, 11×11×11 k-mesh, 20×20×20 k-mesh for the density of states): 63 s on 16 vCPUs (Intel Xeon)."]}}